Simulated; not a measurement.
{"formula": "Ti4TaMo", "space_group": "C2/m", "property": "magnetic ground state among collinear orders", "method": {"name": "r²SCAN", "program": "dft", "known_error": "On metals with no moment on V to Ni or in an f shell in our tests, it told rightly whether a magnet has a net moment or is an antiferromagnet in 4 of 7, gave moments to 7 of 18 that have no magnetic order, and made weak magnets' moments several times too large. Its competing phases and elements may have used any of our builds. Put on one zero, their energies agreed within 0.13 meV per atom in nine of ten, but about one magnetic run in fifty ended in another state."}, "notes": ["The moments are spins alone, and a site's is that within a sphere whose radius is about 0.4 of its atom's shortest bond.", "A label such as Ti1 counts that element's sites, in the structure's order.", "The values with spin–orbit coupling rest on a further run, with no atom moved and the spins started along c. All the others leave it out."], "structure": {"cell": {"a": 9.658, "b": 4.556, "c": 5.59, "beta": 124.65}, "sites": [["Ti", "4i", 0.3065, 0, 0.6599], ["Ti", "4i", 0.3465, 0, 0.188], ["Ta", "2a", 0, 0, 0], ["Mo", "2c", 0, 0, 0.5]], "relaxed_in": "r²SCAN", "starting_structure": "a calculated one from the Alexandria database"}, "values": {"magnetic_order": "antiferromagnetic", "kind_of_order_is_decided_in_this_method": false, "net_moment_μB_per_formula_unit": 0.0, "site_moments_μB": {"Ti1": [0.17, -0.17], "Ti2": [0.22, -0.22], "Ta": [0.12, -0.12]}, "with_spin_orbit": {"sizes_of_spin_moments_μB": {"Ti": 0.2}}, "without_it_on_the_same_k_points": {"sizes_of_spin_moments_μB": {"Ti": 0.2}}}, "ground_state": {"method": "r²SCAN", "program": "dft", "energy_above_hull_meV_per_atom": 46}, "notes_on_the_results": {"notes": ["The magnetic order is undecided, since the lowest states are too close to rank with confidence. The values are for one of them. Spins are parallel out to 2.75 Å, and opposed in all of the Ta–Ti1 pairs at 2.87 Å and in all of the Ti1–Ti2 pairs at 2.88 Å. Only some starts reach its moments, and DFT often gives such a metal moments that the real one lacks, so this one's may not be real.", "This is the lowest state found from 11 collinear starts. With the two compared states relaxed and with the full k-points, this state lies 0.4 meV per Ti or Ta atom below the state without moments."]}}